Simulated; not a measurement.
{"material": "amorphous Al₀.₈Er₀.₂O₁.₅ on monolayer WSe₂", "family": "amorphous insulators on monolayer channels", "design": {"channel": "WSe2", "host": "Al", "guest": "Er", "share": 0.2, "nitrogen": 0}, "what": "one periodic stack of amorphous Al₀.₈Er₀.₂O₁.₅ and monolayer WSe₂, with two interfaces", "formula": "Al45Er11W12H8O88Se24", "method": "A stack is periodic, with one perfect trigonal prismatic sheet of 12 formula units between the two faces of a film of the insulator. The film was melted and quenched alone by the learned potential PET-MAD, with every mass set to 25 u, and four hydrogens on each face, which extra anions balance (two H₂O in an oxide). Restraints kept it within 21 Å, the anions apart, and each hydrogen on an anion near its face. That potential, with D3's dispersion, laid the sheet on the film and set the stack's height. Then r²SCAN+rVV10 relaxed its atoms for up to about eight steps at Γ, and r²SCAN at one other k-point lined up the sheet and the film's middle by the potentials at their atoms. The insulator's edges are medians over 6 cells of the glass alone, which PET-MAD quenched and r²SCAN relaxed. They are from PBE0 with 1/ε∞ of exact exchange, in one snapshot of PET-MAD's zero-point and 300 K vibrations. The sheet is cut from the 2H crystal, as r²SCAN+rVV10 relaxes that. Its edges are the free sheet's in HSE06, each moved as spin–orbit coupling moves r²SCAN's. The code is our DFT code, but for the crystal, the spin–orbit shifts and the glass's ε∞, which are VASP's.", "check_against_measurements": {"summary": "This method failed its check, against 20 barriers for holes by photoemission on MoS₂ and WS₂ of one or more layers. A change of insulator was 1.31 eV off (root mean square), where 0.5 was allowed and predicting no change gives 1.28. The values were 1.0 eV off, and the worst, one each of TiO₂ and ZnO, 2.5 eV. Three changes of channel on silica were 0.95 eV off, against 0.57. Six conduction edges by internal photoemission were from 0.4 eV too low to 1.4 eV too high. These figures are from before hydrogen was tethered to the anions in the melt. The channel's gap, which the barrier for electrons subtracts, is unchecked, as are the density, the permittivity and the bonds.", "properties": {}}, "known_limit": "Where our DFT code holds a lanthanide's 4f shell in the core, it uses pslibrary's PAW files with an added f projector. That projector was set by agreement with VASP, so a repeat in VASP isn't wholly independent.", "caveats": ["The barriers rest on the dipoles of the film's faces, which the potential and the assumed amount of hydrogen set, and the standard errors leave that out. The potential feels no long-range field, and nothing keeps a film unpolarised. So a stack's barriers are for the film's middle, between faces whose own can differ by 2 eV. An insulator that is grown on a sheet may meet it quite differently, and its screening of the sheet's gap isn't included.", "A stack has a gap if r²SCAN gives it over 0.3 eV at its one k-point. The others are averaged in, and the mean is unsound if they are the majority.", "The learned potential treated Er as Y. DFT has Er with its 4f shell in the core, so the edges leave out any 4f levels.", "By our own rule, a cell is partly crystallised if its cations' strongest Bragg peak is over half a perfect crystal's. Glassy ones have 0.15 to 0.4 of it, and some lie between.", "The hybrid's gaps of these glasses can miss those of real films by about 2 eV either way. Silica's is 9.9 eV against a measured 8.9 (Afanas'ev and Stesmans, 2000).", "The quick quench leaves defects in some films, such as molecules of water, or silicon with under four anions."], "this_stack": {"electron_barrier_ev": 1.605, "hole_barrier_ev": 3.468, "r2scan_gap_at_one_k_point_ev": 2.293}, "mean_of_all_stacks": {"electron_barrier_ev": 1.662, "hole_barrier_ev": 3.405, "percent_with_a_gap": 100.0}, "partly_crystallised": false, "strongest_bragg_peak_of_the_cations": 0.167, "closest_pair_across_without_hydrogen": {"atoms": "Se–O", "angstrom": 3.0}, "hydrogens_on_no_anion": 0, "oxygens_with_two_or_more_hydrogens": 0, "quench_ps": 14.4, "structure_from_learned_potential": {"lattice_angstrom": [[11.424, 0.0, 0.0], [-5.712, 9.894, 0.0], [0.0, 0.0, 26.571]], "sites_fractional": [["W", 0.1579, 0.6679, 0.0572], ["Se", 0.8235, 0.3344, 0.9945], ["Se", 0.8245, 0.3343, 0.12], ["W", 0.3248, 0.001, 0.0574], ["Se", 0.9908, 0.6675, 0.9949], ["Se", 0.9912, 0.6681, 0.12], ["W", 0.1584, 0.1686, 0.0572], ["Se", 0.8243, 0.8352, 0.9956], ["Se", 0.8236, 0.8339, 0.1188], ["W", 0.324, 0.5009, 0.0573], ["Se", 0.9916, 0.1682, 0.9943], ["Se", 0.9915, 0.1702, 0.119], ["W", 0.4906, 0.8345, 0.0572], ["Se", 0.1584, 0.5018, 0.9943], ["Se", 0.1573, 0.5013, 0.1197], ["W", 0.4893, 0.3326, 0.0583], ["Se", 0.1581, 0.0014, 0.9947], ["Se", 0.1581, 0.0014, 0.1197], ["W", 0.656, 0.6666, 0.0574], ["Se", 0.325, 0.3344, 0.9949], ["Se", 0.3231, 0.3342, 0.1204], ["W", 0.8241, 0.0028, 0.0571], ["Se", 0.4911, 0.6677, 0.9947], ["Se", 0.4903, 0.6677, 0.1199], ["W", 0.6574, 0.1675, 0.0575], ["Se", 0.3243, 0.8346, 0.9944], ["Se", 0.3241, 0.8342, 0.12], ["W", 0.8243, 0.5005, 0.0577], ["Se", 0.4908, 0.1679, 0.995], ["Se", 0.4907, 0.1665, 0.1206], ["W", 0.9921, 0.8346, 0.0573], ["Se", 0.6552, 0.4984, 0.9962], ["Se", 0.6573, 0.5009, 0.1202], ["W", 0.9911, 0.3357, 0.0567], ["Se", 0.6575, 0.0013, 0.9945], ["Se", 0.6574, 0.0009, 0.12], ["O", 0.6861, 0.086, 0.3737], ["O", 0.7755, 0.8415, 0.5665], ["Er", 0.266, 0.6895, 0.3808], ["O", 0.7151, 0.0554, 0.5654], ["O", 0.2339, 0.1208, 0.8523], ["O", 0.6433, 0.5462, 0.5319], ["Al", 0.9755, 0.3931, 0.6349], ["O", 0.2529, 0.03, 0.2654], ["O", 0.1843, 0.2431, 0.7777], ["Er", 0.5314, 0.6741, 0.7998], ["O", 0.9941, 0.799, 0.2406], ["Al", 0.5037, 0.8095, 0.4595], ["O", 0.3759, 0.5842, 0.7375], ["Al", 0.3068, 0.9677, 0.3129], ["O", 0.274, 0.0644, 0.5676], ["Al", 0.3576, 0.8878, 0.648], ["Al", 0.8387, 0.743, 0.8497], ["O", 0.0282, 0.4639, 0.4957], ["Al", 0.7478, 0.6172, 0.4795], ["O", 0.5148, 0.0747, 0.5144], ["O", 0.8493, 0.3499, 0.4212], ["Er", 0.7198, 0.4027, 0.3842], ["O", 0.6578, 0.5247, 0.4271], ["O", 0.4089, 0.6257, 0.8649], ["O", 0.9251, 0.0672, 0.492], ["Er", 0.709, 0.1677, 0.4651], ["O", 0.5797, 0.2078, 0.416], ["O", 0.2915, 0.3603, 0.8628], ["O", 0.2828, 0.9888, 0.664], ["O", 0.2428, 0.2838, 0.5854], ["O", 0.9688, 0.1266, 0.8494], ["Al", 0.7085, 0.0738, 0.6307], ["O", 0.6784, 0.9459, 0.464], ["O", 0.0976, 0.8898, 0.4234], ["O", 0.8413, 0.7894, 0.465], ["O", 0.7512, 0.3598, 0.5262], ["Al", 0.7908, 0.7884, 0.3504], ["Al", 0.5083, 0.0536, 0.3781], ["O", 0.874, 0.819, 0.6588], ["Er", 0.3461, 0.205, 0.6353], ["O", 0.6243, 0.7198, 0.3733], ["Al", 0.0413, 0.6877, 0.7912], ["Er", 0.9264, 0.6375, 0.6575], ["Er", 0.1978, 0.5982, 0.7238], ["Al", 0.487, 0.5956, 0.6884], ["O", 0.4805, 0.816, 0.5307], ["O", 0.2486, 0.5767, 0.5551], ["Al", 0.6257, 0.4373, 0.6739], ["Al", 0.8191, 0.1914, 0.3332], ["O", 0.155, 0.4625, 0.4015], ["O", 0.4527, 0.6345, 0.627], ["O", 0.8305, 0.2286, 0.657], ["O", 0.0482, 0.8082, 0.6092], ["O", 0.3245, 0.865, 0.5783], ["O", 0.1575, 0.7827, 0.5103], ["Er", 0.1453, 0.1431, 0.5206], ["O", 0.5315, 0.994, 0.6295], ["O", 0.9817, 0.0646, 0.5927], ["Al", 0.6542, 0.4127, 0.5611], ["Al", 0.9176, 0.4965, 0.5315], ["O", 0.4745, 0.4389, 0.675], ["Er", 0.567, 0.6801, 0.553], ["O", 0.1366, 0.1689, 0.6744], ["O", 0.1598, 0.1706, 0.403], ["O", 0.0463, 0.5373, 0.7891], ["Al", 0.2237, 0.3595, 0.4195], ["Al", 0.0192, 0.4677, 0.4286], ["O", 0.4695, 0.987, 0.3133], ["Al", 0.154, 0.9642, 0.8237], ["O", 0.1811, 0.8051, 0.335], ["O", 0.7892, 0.3291, 0.3157], ["O", 0.6461, 0.0873, 0.7396], ["O", 0.0442, 0.6211, 0.4043], ["O", 0.9, 0.621, 0.497], ["O", 0.8769, 0.6999, 0.3543], ["Er", 0.3875, 0.2788, 0.8015], ["O", 0.0229, 0.0347, 0.3048], ["Al", 0.093, 0.112, 0.7353], ["Al", 0.0984, 0.2385, 0.6208], ["O", 0.4716, 0.1284, 0.7845], ["O", 0.7845, 0.658, 0.9051], ["Al", 0.2836, 0.7339, 0.5222], ["Al", 0.7279, 0.5121, 0.7764], ["O", 0.7537, 0.8394, 0.2923], ["Al", 0.0859, 0.9689, 0.2558], ["O", 0.4683, 0.8826, 0.4021], ["Al", 0.5149, 0.9667, 0.561], ["Al", 0.7874, 0.8638, 0.6993], ["Al", 0.8712, 0.9981, 0.27], ["O", 0.3175, 0.7027, 0.461], ["O", 0.1744, 0.8251, 0.8209], ["O", 0.7216, 0.4858, 0.6196], ["O", 0.7415, 0.8148, 0.8268], ["O", 0.9842, 0.8994, 0.8387], ["O", 0.9066, 0.9982, 0.7484], ["O", 0.3925, 0.6905, 0.3166], ["Er", 0.5924, 0.8844, 0.3273], ["Al", 0.4124, 0.1453, 0.5247], ["O", 0.7842, 0.0829, 0.2806], ["Al", 0.0407, 0.7566, 0.3746], ["Al", 0.9174, 0.3997, 0.7557], ["O", 0.9722, 0.2242, 0.3568], ["Al", 0.8879, 0.9766, 0.8175], ["O", 0.5402, 0.6717, 0.4697], ["O", 0.1678, 0.0112, 0.7561], ["O", 0.2665, 0.7078, 0.6537], ["O", 0.1833, 0.3378, 0.4856], ["Al", 0.2375, 0.0666, 0.4161], ["O", 0.3446, 0.0567, 0.3725], ["Al", 0.1285, 0.4139, 0.5295], ["O", 0.7515, 0.5541, 0.7137], ["Al", 0.8402, 0.0139, 0.5498], ["O", 0.6341, 0.7279, 0.7192], ["O", 0.8736, 0.9492, 0.3869], ["Al", 0.6121, 0.2229, 0.7438], ["O", 0.7497, 0.3652, 0.7733], ["O", 0.1545, 0.4373, 0.6535], ["O", 0.0188, 0.3092, 0.58], ["O", 0.0371, 0.9134, 0.5319], ["Al", 0.0156, 0.7995, 0.4821], ["O", 0.0774, 0.7397, 0.7261], ["O", 0.8708, 0.6396, 0.8084], ["Al", 0.2797, 0.5826, 0.6198], ["O", 0.3092, 0.1373, 0.4744], ["Al", 0.2137, 0.9081, 0.7215], ["Al", 0.4838, 0.9779, 0.77], ["O", 0.5721, 0.4828, 0.799], ["O", 0.9677, 0.4753, 0.6943], ["O", 0.9686, 0.516, 0.5953], ["Al", 0.8137, 0.1303, 0.7176], ["O", 0.556, 0.2664, 0.6907], ["O", 0.5056, 0.871, 0.811], ["O", 0.3873, 0.4465, 0.3986], ["Al", 0.1414, 0.2154, 0.844], ["O", 0.9281, 0.2557, 0.7549], ["Al", 0.8212, 0.9298, 0.4504], ["O", 0.7574, 0.9897, 0.6746], ["O", 0.9736, 0.0111, 0.2162], ["Al", 0.9403, 0.8815, 0.5965], ["O", 0.4938, 0.2776, 0.5687], ["Al", 0.1752, 0.8857, 0.564], ["Al", 0.5389, 0.5814, 0.4149], ["O", 0.3546, 0.8767, 0.7277], ["Al", 0.0143, 0.1019, 0.3636], ["H", 0.7734, 0.3304, 0.2803], ["H", 0.9315, 0.9495, 0.1882], ["H", 0.4025, 0.612, 0.3139], ["H", 0.0287, 0.7437, 0.2532], ["H", 0.7961, 0.5823, 0.9103], ["H", 0.4461, 0.8323, 0.8397], ["H", 0.3193, 0.4576, 0.8645], ["H", 0.4166, 0.6395, 0.9008]]}, "structure_after_r2scan": {"lattice_angstrom": [[11.424, 0.0, 0.0], [-5.712, 9.894, 0.0], [0.0, 0.0, 26.571]], "sites_fractional": [["W", 0.1322, 0.6617, 0.0552], ["Se", 0.798, 0.3285, 0.9923], ["Se", 0.7987, 0.3286, 0.118], ["W", 0.299, 0.9947, 0.0551], ["Se", 0.966, 0.6618, 0.9925], ["Se", 0.9655, 0.6618, 0.1182], ["W", 0.1315, 0.1617, 0.0553], ["Se", 0.7982, 0.8295, 0.9928], ["Se", 0.7982, 0.8282, 0.1176], ["W", 0.2981, 0.4945, 0.0554], ["Se", 0.9653, 0.1619, 0.9921], ["Se", 0.9654, 0.1637, 0.1178], ["W", 0.4653, 0.8286, 0.0554], ["Se", 0.1325, 0.4953, 0.9921], ["Se", 0.1315, 0.495, 0.1181], ["W", 0.464, 0.3269, 0.056], ["Se", 0.1319, 0.995, 0.9921], ["Se", 0.133, 0.995, 0.1177], ["W", 0.6316, 0.6611, 0.0553], ["Se", 0.2984, 0.3278, 0.9927], ["Se", 0.2973, 0.3276, 0.1186], ["W", 0.7988, 0.9963, 0.0554], ["Se", 0.4652, 0.6615, 0.9928], ["Se", 0.4649, 0.6615, 0.1182], ["W", 0.6315, 0.1616, 0.0553], ["Se", 0.2989, 0.8282, 0.9922], ["Se", 0.2985, 0.8283, 0.1183], ["W", 0.7984, 0.4952, 0.0554], ["Se", 0.4651, 0.1619, 0.9924], ["Se", 0.4648, 0.1604, 0.1185], ["W", 0.9655, 0.8283, 0.0551], ["Se", 0.629, 0.4926, 0.9933], ["Se", 0.6317, 0.4946, 0.1185], ["W", 0.9654, 0.329, 0.0548], ["Se", 0.6319, 0.9952, 0.9924], ["Se", 0.6318, 0.9953, 0.1183], ["O", 0.6915, 0.0875, 0.3763], ["O", 0.7802, 0.8402, 0.5666], ["Er", 0.2724, 0.6905, 0.3834], ["O", 0.7231, 0.0575, 0.5661], ["O", 0.2434, 0.1217, 0.8517], ["O", 0.6486, 0.5482, 0.5323], ["Al", 0.9842, 0.3954, 0.6357], ["O", 0.2545, 0.0271, 0.2671], ["O", 0.2004, 0.2464, 0.7772], ["Er", 0.5379, 0.6746, 0.7976], ["O", 0.9955, 0.7994, 0.2424], ["Al", 0.5118, 0.8115, 0.461], ["O", 0.3822, 0.5881, 0.7368], ["Al", 0.3135, 0.9667, 0.3137], ["O", 0.2806, 0.0657, 0.5674], ["Al", 0.3668, 0.8938, 0.6494], ["Al", 0.8422, 0.7439, 0.8485], ["O", 0.0332, 0.4628, 0.4967], ["Al", 0.7553, 0.6196, 0.4803], ["O", 0.5223, 0.0767, 0.5148], ["O", 0.8526, 0.3507, 0.4236], ["Er", 0.7199, 0.397, 0.3874], ["O", 0.6649, 0.5259, 0.4278], ["O", 0.4122, 0.6242, 0.8614], ["O", 0.9355, 0.0678, 0.4926], ["Er", 0.7126, 0.167, 0.4658], ["O", 0.5828, 0.2064, 0.4184], ["O", 0.3064, 0.3629, 0.8623], ["O", 0.2874, 0.9934, 0.6629], ["O", 0.247, 0.279, 0.5853], ["O", 0.9822, 0.1313, 0.8483], ["Al", 0.7169, 0.0766, 0.6314], ["O", 0.6873, 0.9496, 0.4659], ["O", 0.1058, 0.8929, 0.4243], ["O", 0.8493, 0.7914, 0.4655], ["O", 0.7558, 0.3606, 0.5265], ["Al", 0.7983, 0.7925, 0.3515], ["Al", 0.5128, 0.053, 0.3796], ["O", 0.8801, 0.8184, 0.6591], ["Er", 0.3528, 0.2068, 0.6344], ["O", 0.633, 0.7253, 0.376], ["Al", 0.0492, 0.6895, 0.7902], ["Er", 0.9313, 0.6361, 0.6577], ["Er", 0.2011, 0.5953, 0.7221], ["Al", 0.4918, 0.5955, 0.6879], ["O", 0.489, 0.8175, 0.532], ["O", 0.2539, 0.5785, 0.5559], ["Al", 0.6313, 0.4383, 0.6738], ["Al", 0.821, 0.1923, 0.3345], ["O", 0.1619, 0.4657, 0.4032], ["O", 0.4604, 0.6357, 0.6262], ["O", 0.8425, 0.2291, 0.6578], ["O", 0.0532, 0.8053, 0.6097], ["O", 0.3329, 0.8677, 0.5789], ["O", 0.1652, 0.785, 0.511], ["Er", 0.1519, 0.1419, 0.5212], ["O", 0.54, 0.9998, 0.6299], ["O", 0.9863, 0.0626, 0.5928], ["Al", 0.6596, 0.4147, 0.5615], ["Al", 0.9232, 0.4966, 0.5323], ["O", 0.4794, 0.4386, 0.6741], ["Er", 0.5745, 0.6821, 0.5534], ["O", 0.1445, 0.1716, 0.6744], ["O", 0.1668, 0.1746, 0.4028], ["O", 0.0555, 0.5402, 0.7879], ["Al", 0.2307, 0.3623, 0.421], ["Al", 0.0237, 0.4682, 0.4295], ["O", 0.4767, 0.987, 0.315], ["Al", 0.1593, 0.9645, 0.8238], ["O", 0.1908, 0.8045, 0.3371], ["O", 0.7865, 0.3285, 0.3191], ["O", 0.654, 0.0891, 0.7408], ["O", 0.0521, 0.6234, 0.4061], ["O", 0.9067, 0.6227, 0.4984], ["O", 0.8874, 0.7078, 0.3553], ["Er", 0.399, 0.2812, 0.8038], ["O", 0.0268, 0.0395, 0.305], ["Al", 0.1021, 0.1164, 0.7354], ["Al", 0.1016, 0.232, 0.6201], ["O", 0.4789, 0.1326, 0.785], ["O", 0.7757, 0.6563, 0.9025], ["Al", 0.2911, 0.7364, 0.5233], ["Al", 0.7345, 0.5145, 0.7759], ["O", 0.7563, 0.8421, 0.2943], ["Al", 0.0878, 0.9692, 0.2572], ["O", 0.4748, 0.8837, 0.404], ["Al", 0.5226, 0.9689, 0.5617], ["Al", 0.7925, 0.8633, 0.6991], ["Al", 0.8727, 0.9995, 0.2706], ["O", 0.3258, 0.7043, 0.4624], ["O", 0.1812, 0.8269, 0.8199], ["O", 0.7286, 0.4883, 0.6197], ["O", 0.7472, 0.8178, 0.8242], ["O", 0.9893, 0.9006, 0.8394], ["O", 0.9132, 0.0041, 0.7479], ["O", 0.4016, 0.6948, 0.3211], ["Er", 0.5985, 0.886, 0.3304], ["Al", 0.4191, 0.1473, 0.5248], ["O", 0.7851, 0.083, 0.2825], ["Al", 0.049, 0.7585, 0.3757], ["Al", 0.9244, 0.4014, 0.756], ["O", 0.9758, 0.2285, 0.3575], ["Al", 0.8954, 0.98, 0.8175], ["O", 0.5487, 0.6739, 0.4712], ["O", 0.1676, 0.0082, 0.7559], ["O", 0.2779, 0.7141, 0.6548], ["O", 0.1904, 0.3372, 0.487], ["Al", 0.2434, 0.0695, 0.4165], ["O", 0.3507, 0.0581, 0.3732], ["Al", 0.1358, 0.4154, 0.5303], ["O", 0.7581, 0.5555, 0.7132], ["Al", 0.8451, 0.0127, 0.5495], ["O", 0.6394, 0.7273, 0.7188], ["O", 0.8806, 0.9542, 0.3875], ["Al", 0.6194, 0.2248, 0.7438], ["O", 0.7565, 0.3677, 0.7733], ["O", 0.1638, 0.4478, 0.6554], ["O", 0.029, 0.3122, 0.5816], ["O", 0.0442, 0.9144, 0.5329], ["Al", 0.023, 0.8011, 0.4829], ["O", 0.084, 0.7402, 0.7248], ["O", 0.8783, 0.6423, 0.8074], ["Al", 0.2885, 0.5888, 0.6203], ["O", 0.315, 0.1409, 0.4748], ["Al", 0.2173, 0.9101, 0.7202], ["Al", 0.4894, 0.9802, 0.7703], ["O", 0.5782, 0.486, 0.7982], ["O", 0.9721, 0.4768, 0.6945], ["O", 0.9739, 0.5165, 0.5961], ["Al", 0.8219, 0.1286, 0.7191], ["O", 0.5616, 0.2675, 0.691], ["O", 0.5089, 0.8674, 0.8091], ["O", 0.3942, 0.4504, 0.4002], ["Al", 0.1547, 0.2193, 0.8435], ["O", 0.9357, 0.258, 0.7553], ["Al", 0.8289, 0.9317, 0.451], ["O", 0.7602, 0.9881, 0.6752], ["O", 0.9726, 0.0065, 0.2168], ["Al", 0.9456, 0.8793, 0.5967], ["O", 0.4994, 0.2789, 0.5694], ["Al", 0.1821, 0.8867, 0.5651], ["Al", 0.5467, 0.5841, 0.4161], ["O", 0.3627, 0.8862, 0.7265], ["Al", 0.02, 0.1075, 0.364], ["H", 0.7792, 0.3409, 0.2837], ["H", 0.9294, 0.941, 0.1901], ["H", 0.4088, 0.615, 0.3164], ["H", 0.0289, 0.7423, 0.2543], ["H", 0.7813, 0.5767, 0.909], ["H", 0.4463, 0.8236, 0.8366], ["H", 0.3349, 0.4609, 0.8635], ["H", 0.4174, 0.6443, 0.8967]]}, "definitions": "The barrier for holes is the channel's valence edge less the insulator's, and that for electrons is the insulator's conduction edge less the channel's. By our own rule, the glass's valence edge passes over one filled level for every 20 anions, which in oxides usually puts it 0.2 to 0.7 eV under the highest, and with nitrogen can put it further. Its conduction edge passes over up to as many empty levels that are spread over fewer than ten atoms.", "run_times": ["r²SCAN and HSE06 on the channel in our DFT code, 2 runs (3 to 12 atoms): 24 to 45 s each on 16 vCPUs (AMD EPYC, Intel Xeon).", "melt, quench and vibrations of the glass with PET-MAD, 6 runs (115 atoms): 2,138 to 3,420 s each on 4 vCPUs (AMD EPYC).", "r²SCAN relaxation of the glass in our DFT code, 6 runs (115 atoms): 118 to 234 s each on 16 vCPUs (AMD EPYC, Intel Xeon).", "levels of the glass in our DFT code, once with HSE06 and twice with dielectric-dependent PBE0, 6 runs (115 atoms): 159 to 412 s each on 16 vCPUs (AMD EPYC, Intel Xeon).", "melt and quench of the film with PET-MAD, 16 runs (152 atoms): 2,171 to 4,158 s each on 4 vCPUs (AMD EPYC).", "relaxation of the sheet on the film with PET-MAD and D3, 16 runs (188 atoms): 579 to 1,018 s each on 4 vCPUs (AMD EPYC).", "r²SCAN+rVV10 relaxation of the stack in our DFT code, 16 runs (188 atoms): 88 to 176 s each on 16 vCPUs (AMD EPYC, Intel Xeon)."]}